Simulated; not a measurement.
{"formula": "Nb2Mn3Si", "space_group": "P6_3/mmc", "property": "orbital make-up of the electronic states", "method": {"name": "r²SCAN, with Löwdin's projections of the states", "program": "our DFT code", "known_error": "In our tests on 61 crystals, our DFT code and VASP agreed within 0.05 eV on a centre and 1 point on a share nine times in ten, but another choice of orbitals often changes a share by 10 to 60% of itself, and typically moves a centre by 0.1 eV, or by 0.3 for an early metal's d and 0.7 for a metal's p."}, "notes": ["Our DFT code projects the states on free atoms' orbitals, made orthogonal by Löwdin's method, and our own script averages over energy, so counts and shares are approximate.", "A shell's centre is the mean energy of the middle 80% of its filled states, over all its element's atoms, and its marks are the means around their 10% and 90% points. Its count includes its share of the bonds, so a formally empty shell has one too.", "Energies are from the Fermi level, and states are counted down to −12 eV, or −17 for Nb 4d and Si 3p. A shell may have gaps between its marks, so its centre is a mean and needn't be a level. Weight in a distant band can pull a mark far out, and the centre too.", "Densities of states are of both spins, and are converged to about 5%, except beside narrow peaks and in dips. Those at the Fermi level are averaged over about 0.1 eV, so beside a steep edge they take in its tail.", "The rest of the states lies in shells that aren't named, such as most elements' outer s, or in no orbital, as between the atoms. Most metals' empty p shells aren't projected on, so their neighbours' counts and shares take in part of that weight.", "The remaining notes are on the crystal's structure and ground state.", "r²SCAN can give a metal moments that are too large, or that the real one lacks, and can choose the wrong order."], "caution": "The crystal's structure or ground state is in some doubt; see the notes after the results.", "values": {"filled_shells": {"Nb 4d": {"electrons_per_atom": 4.3, "centre_eV": -2.29, "lower_mark_eV": -4.7, "upper_mark_eV": -0.7}, "Mn 3d": {"electrons_per_atom": 5.9, "centre_eV": -2.0, "lower_mark_eV": -4.0, "upper_mark_eV": -0.6}, "Si 3p": {"electrons_per_atom": 3.1, "centre_eV": -3.93, "lower_mark_eV": -5.8, "upper_mark_eV": -1.2}}, "states_at_the_fermi_level_per_eV_per_atom": 0.83, "mean_states_per_eV_per_atom_in_ranges_from_the_fermi_level": {"−1.5 to 0 eV": 1.24, "−0.3 to 0 eV": 0.62, "0 to 0.3 eV": 0.75, "0 to 1.5 eV": 0.76}, "shares_at_the_fermi_level_percent": {"Mn 3d": 48, "Nb 4d": 32, "Si 3p": 5, "the rest": 15}, "states_at_the_fermi_level_per_eV_per_atom_of_its_element": {"Nb 4d": 0.81, "Mn 3d": 0.8, "Si 3p": 0.24}}, "structure": {"cell": {"a": 4.908, "c": 7.86}, "sites": [["Nb", "4f", "1/3", "2/3", 0.0638], ["Mn", "6h", 0.8298, 0.6596, 0.25], ["Si", "2a", 0, 0, 0]], "relaxed_in": "r²SCAN", "starting_structure": "a calculated one, made by putting other elements into a structure from the Materials Project or the Crystallography Open Database and relaxing it with the learned potential PET-OMat"}, "ground_state": {"method": "r²SCAN", "program": "our DFT code", "energy_above_hull_meV_per_atom": 21, "magnetic_order": "antiferromagnetic", "kind_of_order_is_decided_in_this_method": false}, "notes_on_the_results": {"notes": ["Within 1.5 eV of the Fermi level the density of states, per eV and atom and averaged over about 0.1 eV, is highest (1.92) at −0.90 eV. It stays above half of that from −2.98 to −0.73 eV, which reaches beyond those 1.5 eV. Within 1.5 eV of the Fermi level it is lowest (0.52) at +0.45 eV.", "The remaining notes are on the crystal's structure and ground state.", "The magnetic order is undecided, since the lowest states are too close to rank with confidence."]}, "run_times": {"this_property": ["Our DFT code, r²SCAN single point with density of states (12 atoms, 320 k-points, 2,304-point k-mesh for the density of states, spin-polarised): 58 s on 16 vCPUs (AMD EPYC)."]}}